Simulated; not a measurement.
{"formula": "Y4Ni2Ag", "space_group": "Cc", "property": "magnetic ground state among collinear orders", "method": {"name": "r²SCAN", "program": "dft", "known_error": "On metals of V to Ni other than oxides and halides in our tests, it told rightly whether a magnet has a net moment or is an antiferromagnet in 82 of 96, made strong magnets' net moments 14% too large on average, and gave moments to 13 of 22 that have no magnetic order. Its competing phases and elements may have used any of our builds. Put on one zero, their energies agreed within 0.13 meV per atom in nine of ten, but about one magnetic run in fifty ended in another state."}, "structure": {"cell": {"a": 8.288, "b": 14.115, "c": 6.938, "beta": 126.59}, "sites": [["Y", "4a", 0, 0.0297, 0], ["Y", "4a", 0.0145, 0.4673, 0.8349], ["Y", "4a", 0.0935, 0.2693, 0.1791], ["Y", "4a", 0.2525, 0.1824, 0.8243], ["Ni", "4a", 0.2629, 0.0955, 0.4564], ["Ni", "4a", 0.359, 0.3495, 0.1166], ["Ag", "4a", 0.2714, 0.3697, 0.6755]], "relaxed_in": "r²SCAN", "starting_structure": "a calculated one from the Alexandria database"}, "values": {"magnetic_order": "none", "kind_of_order_is_decided_in_this_method": true, "net_moment_μB_per_formula_unit": 0.0}, "ground_state": {"method": "r²SCAN", "program": "dft", "energy_above_hull_meV_per_atom": 82}, "notes_on_the_results": {"notes": ["No lower state came from starting with parallel or opposed spins."]}}